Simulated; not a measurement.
{"formula": "Sr3Ga4O9", "space_group": "P-1", "property": "point defect", "of": {"defect": "Tb on Sr's site", "site": ["Sr", "2i", 0.0587, 0.0521, 0.1889]}, "method": {"name": "r²SCAN supercell at one k-point, searched from several starting structures in PBEsol, corrected for its size, and set against HSE06's band edges, with the energies of the states that are stable or nearly so from a larger supercell of 256 atoms, with the 4f electrons of Tb held in the core, as many as Tb³⁺ has", "program": "VASP 6.6.1, with our DFT code for the band edges and the permittivity, and pydefect 0.10.1 for the correction", "known_error": "This sort of defect wasn't checked systematically, but donors' levels deeper than 0.1 eV were 0.4 eV from measured ones on average, and anion vacancies' 0.6 eV; any level at which the 4f shell of Tb gains or loses an electron is missing, and so is any charge that needs one; formation energies were 0.5 eV off for Schottky and Frenkel pairs, nearly all in halides, and a like calculation of neutral oxygen vacancies was 0.8 eV off; those tests had no larger supercell."}, "notes": ["The competing phases have Tb only as trivalent, so a real phase with another valence could raise the defect's least cost.", "The remaining notes are on the crystal's structure and ground state.", "The gap in r²SCAN is typically 20 to 30% too narrow, by our tests."], "caution": "Some of these results are doubtful; see the notes after them.", "structure": {"cell": {"a": 6.752, "b": 8.037, "c": 9.721, "alpha": 85.1, "beta": 72.56, "gamma": 74.36}, "sites": [["Sr", "2i", 0.0587, 0.0521, 0.1889], ["Sr", "2i", 0.1855, 0.5684, 0.177], ["Sr", "2i", 0.3132, 0.2148, 0.4605], ["Ga", "2i", 0.2511, 0.7496, 0.4434], ["Ga", "2i", 0.3355, 0.5515, 0.7336], ["Ga", "2i", 0.3906, 0.1709, 0.8006], ["Ga", "2i", 0.4388, 0.8055, 0.919], ["O", "2i", 0.0195, 0.8168, 0.3761], ["O", "2i", 0.206, 0.3734, 0.7632], ["O", "2i", 0.2171, 0.7409, 0.6383], ["O", "2i", 0.2425, 0.0155, 0.8984], ["O", "2i", 0.292, 0.2423, 0.2027], ["O", "2i", 0.3016, 0.6359, 0.9123], ["O", "2i", 0.377, 0.5223, 0.371], ["O", "2i", 0.4104, 0.801, 0.1143], ["O", "2i", 0.4368, 0.8973, 0.3849]], "relaxed_in": "r²SCAN", "starting_structure": "a calculated one from the Materials Project"}, "values": {"host_band_gap_eV": 4.64, "stable_charges": [1], "further_charges_may_be_stable": true, "transition_levels": [], "formation_energy_with_fermi_level_at_valence_band_top_eV": {"+1": -2.94}, "formation_energy_with_fermi_level_in_mid_gap_eV": -0.62, "growth_for_these_energies": {"favours_the_defect": "most", "chemical_potentials_from_elements_at_0_K_eV": {"Tb": -4.21, "Sr": -2.6}, "in_equilibrium_with": ["elemental Ga", "solid Tb₃GaO₆ from the Materials Project", "solid Tb₃Ga₅O₁₂ from the Materials Project"]}}, "ground_state": {"method": "r²SCAN", "program": "our DFT code", "energy_above_hull_meV_per_atom": 0, "magnetic_order": "none"}, "notes_on_the_results": {"notes": ["Charges from +1 to −1 were calculated, in a supercell of 96 atoms whose images lie 11.8 Å apart. There, at one mean-value k-point, away from Γ, VASP relaxed 53 defect structures with PBEsol, and then, with r²SCAN, the best at each charge that the defect held. A relaxation stops, often at its first step in the second functional, once it is predicted to gain under 4 meV more in the first or 8 meV in the second, and that gain is counted. One that runs out of steps may have up to 50 meV left. The size correction (after Kumagai and Oba) uses a static permittivity of 8.3 to 10.1 by axis. Each of three sites of Sr had its own search through the charges. The numbers here are for the site Sr1, on which the defect costs least in r²SCAN, to within 0.05 eV, at a charge of −1.", "Aligned by the mean electrostatic potential, HSE06's valence-band top lies 0.77 eV below r²SCAN's, and its conduction-band bottom 0.33 eV above r²SCAN's, whose gap is 3.53 eV with the supercell's settings. Unless it is said below, a deep level stays put while those edges move, so its depth changes by that edge's shift.", "With r²SCAN, VASP also relaxed the states that are stable or nearly so in a larger supercell, of 256 atoms whose images lie 15.7 Å apart, and corrected them likewise. That changed their energies by −0.04 eV at +1 and −0.05 eV at −1. The results include those changes, while the structures and any other state's energy are the first cell's. Counting from the valence-band top, the first cell alone gave (+1/−1) at 4.32 eV. Not all of that is settled.", "At a charge of +1, it has 6 O at 2.24 to 2.57 Å, where Sr had 6 O at 2.45 to 2.73 Å. At a charge of −1, it has 6 O at 2.19 to 2.52 Å, where Sr had 6 O at 2.45 to 2.73 Å, and one O atom has moved 1.4 Å off its site.", "The 4f electrons of Tb are held in the core, so any band edge, level or trapping that they would bring is left out. At a charge of −1 the extra electrons spread widely from each of the search's usual starting structures that settled in PBEsol, whose conduction band lies too low. So four distorted starting structures were relaxed again at a k-point where that band lies 0.80 eV higher. The lowest structure that kept those electrons localised was relaxed in r²SCAN at the usual k-point, and kept them there too.", "The levels on the other sites are only for information, and are from r²SCAN's energies in the first supercell, counted from HSE06's valence-band top. On Sr2 it costs 0.01 eV less in mid-gap, and has (+1/−1) at 4.36 eV. On Sr3 it costs 0.07 eV more in mid-gap, and has (+1/−1) at 4.38 eV.", "At a charge of −1, but for the move of the conduction-band bottom to HSE06's, electrons are bound hardly more deeply than in the perfect crystal, if at all, and may lie on the host. So that charge isn't counted. Whether a charge more negative than +1 is stable isn't known, since that turns on an energy that this method can't give.", "These numbers aren't settled, and are only for information. With the Fermi level at the valence-band top, the formation energy came out at 5.68 eV at a charge of −1. Counted from the valence-band top, the runs put the level (+1/−1) at 4.31 eV.", "O₂ is taken as no richer than at 1000 K and 1 bar, and all else is at 0 K. With the Fermi level less than 2.94 eV above the valence-band top its energy is below zero, so it would form until it had pushed the Fermi level back.", "This Tb has its usual valence at a charge of +1, so at −1 the last electrons may be trapped on the host's atoms beside it. Only the nearest neighbours are listed, so longer bonds may be left out. An element's sites are numbered in the order in which the structure lists them. HSE06 often makes so wide a gap too narrow, by a few tenths of an eV or, in the widest, by over 2 eV, so levels may lie further from one edge or both than is given, and one just inside the true gap may be missed. The edges' error also passes into the formation energies of charged states, and of those with a shallow or localised carrier."]}, "run_times": {"this_property": ["Our DFT code, r²SCAN single point (32 atoms, 24 k-points): 13 s on 4 vCPUs (Intel Xeon 6975P-C).", "Our DFT code, HSE06 single point with band energies (32 atoms, 12 k-points, bands at 7 k-points): 5.2 min on 16 vCPUs (AMD EPYC).", "Our DFT code, r²SCAN single point with band energies (32 atoms, 60 k-points, bands at 4 k-points): 36 s on 4 vCPUs (AMD EPYC 9R45).", "Our DFT code, r²SCAN DFPT Γ-point phonons, permittivity and Born charges with their ground state (32 atoms, 24 k-points, further k-points of its own for the field's response): 2.4 min on 16 vCPUs (AMD EPYC).", "pydefect, finite-size charge corrections, 58 runs: 2 to 4 s each on 4 vCPUs, summing to 2.4 min.", "Its runs, timed or not, include those on the perfect crystal, and any on an element, but not those behind its hull of competing phases."]}}